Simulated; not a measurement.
{"formula": "RbCoF3", "space_group": "Pm-3m", "property": "lattice thermal conductivity", "of": {"temperature_K": 600}, "method": {"name": "the phonons' Boltzmann equation with three-phonon, four-phonon and isotope scattering but none by spins, and wave-like tunnelling between branches, on forces from r²SCAN+U", "program": "The DFT code, phono3py 4.13 and FourPhonon 1.3, with our own scripts for the force constants", "known_error": "In our tests near 300 K, some in PBEsol, crystals that were too anharmonic for this method or had imaginary modes came out at 0.3 to 4 times the measured value."}, "notes": ["Those differ slightly, which adds to the error of any difference between the runs, and can by itself fail a check.", "The crystal is taken as perfectly ordered, and any mixing of its elements on one kind of site, as in a solid solution, would usually lower the conductivity, and greatly if their masses differ widely.", "Wavevectors q are in the reciprocal axes of the conventional cell.", "The remaining notes are on the crystal's structure and ground state.", "In our tests on five chlorides and bromides, the gap in r²SCAN with a U was up to 1.5 eV too narrow. We have tested no fluoride, whose gap may be several eV too narrow.", "r²SCAN+U can choose the wrong magnetic order, or give one to a crystal that really has none."], "caution": "Some of these results are doubtful; see the notes after them.", "structure": {"cell": {"a": 4.123}, "sites": [["Rb", "1a", 0, 0, 0], ["Co", "1b", 0.5, 0.5, 0.5], ["F", "3c", 0, 0.5, 0.5]], "relaxed_in": "r²SCAN+U (U = 2.3 eV on Co)", "starting_structure": "a calculated one from the Materials Cloud three-dimensional crystals database, as copied in the data set Massive Atomic Diversity"}, "values": {"conductivity_W_per_m_K": null}, "ground_state": {"method": "r²SCAN+U", "program": "dft", "energy_above_hull_meV_per_atom": 0, "magnetic_order": "antiferromagnetic"}, "notes_on_the_results": {"notes": ["The conductivity isn't settled, since in displacements as large as thermal motion's at 600 K the cubic forces are 35.5% of the harmonic ones, and we trust force constants of the lattice at rest only up to 30%. The fitted force constants give no imaginary phonon.", "Its phonons' widths are on average 8.5% of their frequencies, where we trust this perturbation theory only up to 8%. The solution itself came to 1.98 W/(m K), as a mean over directions. That and the figures below may be far off, and count as no values. In our tests, crystals that were too anharmonic mostly came out at 0.4 to 0.9 times their measured conductivities, but CuI at 4 times. The force constants were fitted to the forces in 46 randomly displaced supercells, without the long-range forces of Born charges, which couldn't be calculated.", "The forces are those of the antiferromagnetic state that was calculated, at 0 K. Its spins or orbitals then have less symmetry than the crystal, so the fit averages the force constants over their domains, and misses the harmonic forces by 4.9%. Heat that the spins carry is left out, and so is their scattering of phonons. That scattering would lower the lattice's part, above all where the spins are disordered. In our test at 300 K, MnF₂, MnO and MnTe, and NiO and Fe₂O₃ with a U, came out at 0.7 to 1.4 times their measured conductivities, but Cr₂O₃ at 3.4 times.", "The heat capacity is 2.87 MJ/(m³ K). In displacements as large as classical thermal motion's, the cubic forces are 36% of the harmonic ones. The strongest bonds set that figure, which says little of a loosely held atom. Over all the modes, most of which carry little heat, the phonons' widths are on average 8.5% of their frequencies. Four-phonon collisions make 22% of the scattering of those that carry the heat.", "Half of the heat is carried by phonons below 85 cm⁻¹, and nine tenths below 294, in a spectrum that reaches 499. Half is carried by free paths of over 2.2 nm, in modes that hold 3.6% of the heat capacity. Half is carried by phonons that are faster than 2.6 km/s, and half by those that live longer than 1.2 ps. These medians follow whichever modes still carry the heat, so more scattering can raise them.", "By frequency, in steps of 50 cm⁻¹ from zero, the shares of the heat are 28, 27, 11, 12, 8, 5 and 5%, with 5% above 350. By branch, counted from the lowest at each wavevector, the first 6 carry 16, 20, 20, 4, 6 and 6%, and the other 9 together 28%.", "These are the 8 modes with the largest shares of the heat on this mesh of 2,197 wavevectors, each with its number of equivalent wavevectors, its frequency, speed and lifetime, and their joint share: branch 3 at q = (1/13, 0, 0), ×6, 32 cm⁻¹, 5.0 km/s, 9.6 ps, 4.4%; branch 3 at q = (1/13, 1/13, 0), ×12, 46 cm⁻¹, 4.9 km/s, 5.8 ps, 4.4%; branch 1 at q = (1/13, 0, 0), ×6, 18 cm⁻¹, 2.9 km/s, 21 ps, 3.3%; branch 2 at q = (1/13, 0, 0), ×6, 18 cm⁻¹, 2.9 km/s, 21 ps, 3.3%; branch 2 at q = (1/13, 1/13, 0), ×12, 26 cm⁻¹, 2.9 km/s, 11 ps, 2.9%; branch 3 at q = (2/13, 1/13, 0), ×24, 69 cm⁻¹, 4.2 km/s, 2.7 ps, 2.3%; branch 3 at q = (1/13, 1/13, 1/13), ×8, 55 cm⁻¹, 4.7 km/s, 4.7 ps, 2.0%; branch 3 at q = (2/13, 1/13, 1/13), ×24, 75 cm⁻¹, 4.0 km/s, 2.2 ps, 1.7%. The modes nearest Γ also stand for the longer waves that the mesh misses, so their shares, and those of the lowest frequencies, depend on the mesh. The four-phonon rates are sampled at random, so the lifetime and share of a mode that is scattered mostly that way can be far off.", "It would be 27% higher without four-phonon scattering, the same with one isotope of each element, and the same by relaxation times, which treat every collision as resisting the flow. Tunnelling between modes gives 18% of it, or 0.36 W/(m K), which is left out of the shares of the heat above. Our own correction for the longest sound waves, which phono3py's mesh samples poorly, gives 7% of the conductivity. In grains of 100 nm, whose walls scatter every phonon, it is 1.81 W/(m K), or 91% as much. That includes 0.36 W/(m K) of tunnelling, which was calculated again with the walls' scattering added to the modes' widths. Of the heat in those grains, tunnelling aside, half is carried below 97 cm⁻¹ and nine tenths below 304, and the lowest three branches carry 52%. Tunnelling isn't calculated again for the mean values without four-phonon scattering and with one isotope of each element, but is held at 0.36 W/(m K).", "By the fitted force constants, the lowest optical mode at Γ is 127 cm⁻¹, with 56% of its kinetic energy on Rb, 29% on Co and 14% on F; and the lowest mode of the waves that double the cell, at X, is 90 cm⁻¹, moving the atoms mostly across the wavevector, with 96% of its kinetic energy on Rb. A mode can be low because its atoms are heavy, so these shares needn't show which atom is held most loosely.", "At 600 K its phonons are strongly damped. Heat then also shifts their frequencies, which is left out, and can change the value by a third or more.", "A separate calculation of its harmonic spectrum, by frozen waves, found no imaginary mode at its own wavevectors."]}, "run_times": {"this_property": ["Drawing of randomly displaced supercells: 1 s on 4 vCPUs (AMD EPYC).", "r²SCAN+U single point, 48 runs (spin-polarised): from 19 s (30 atoms, 12 k-points) to 1.7 min (40 atoms, 9 k-points) on 16 vCPUs (AMD EPYC), summing to 26 min.", "r²SCAN+U single point, 2 runs (30 atoms, 9 k-points, spin-polarised): 39 to 41 s each on 4 vCPUs (AMD EPYC).", "PBEsol+U single point (10 atoms, 4×4×4 k-mesh, spin-polarised): 11 s on 4 vCPUs (AMD EPYC).", "PBEsol+U search for the lowest filling of the orbitals, 3 runs (10 atoms, 16 k-points, spin-polarised, light settings): 6 to 41 s each on 4 vCPUs (AMD EPYC), summing to 67 s.", "PBEsol+U single point, 7 runs (10 atoms, spin-polarised): from 8 s to 20 s (both of those: 4×4×4 k-mesh) on 4 vCPUs (AMD EPYC), summing to 82 s.", "PBEsol+U relaxation (10 atoms, 4×4×4 k-mesh, spin-polarised, 6 steps): 27 s on 4 vCPUs (AMD EPYC).", "PBEsol+U relaxation, 2 runs (10 atoms, spin-polarised): 12 s (4×4×4 k-mesh, 4 steps) and 13 s (300 k-points, 2 steps) on 16 vCPUs (AMD EPYC).", "PBEsol+U single point with band energies, 2 runs (10 atoms, 300 k-points, spin-polarised): 10 s (bands at 43 k-points) and 12 s (bands at 134 k-points) on 16 vCPUs (AMD EPYC).", "PBEsol+U single point with band energies (10 atoms, 300 k-points, bands at 11 k-points, spin-polarised): 26 s on 4 vCPUs (AMD EPYC).", "PBEsol+U DFPT permittivity and Born charges with their ground state (10 atoms, 4×4×4 k-mesh, spin-polarised): 41 s on 16 vCPUs (AMD EPYC).", "phono3py and FourPhonon, phonon Boltzmann transport with three-phonon scattering and randomly sampled four-phonon processes, after a fit of force constants to given forces (5 atoms, 2,197 three-phonon q-points): 84 s on 16 vCPUs (AMD EPYC).", "Together these used 8.0 vCPU-hours."]}}